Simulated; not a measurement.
{"formula": "RhCuZn2", "space_group": "P4/mmm", "property": "plasma frequency and Fermi velocity", "method": {"name": "r²SCAN", "program": "The DFT code and BoltzTraP2 26.3.1", "known_error": "In our tests on 28 metals, its plasma frequencies missed the measured ones by 13% in the median and were mostly too high, most of all in the magnets Fe and FeSn, at 1.7 and 2.6 times the measured."}, "notes": ["BoltzTraP2 interpolated the bands from 343 irreducible k-points. The sums over the Fermi surface are at 300 K, without spin–orbit coupling. The plasma frequency is Drude's, unscreened. All electrons are taken to have one mean free path λ, which isn't calculated. Correlations that make electrons heavier are left out."], "values": {"plasma_frequency_eV": 5.09, "rms_fermi_velocity_1e5_m_per_s": 8.13, "resistivity_times_mean_free_path_1e-16_ohm_m2": 15.9, "lowest_plasma_frequency_eV": 4.7, "highest_plasma_frequency_eV": 5.8, "resistivity_times_mean_free_path_along_best_axis_1e-16_ohm_m2": 12.5, "resistivity_times_mean_free_path_along_worst_axis_1e-16_ohm_m2": 18.4}, "structure": {"cell": {"a": 3.842, "c": 3.492}, "sites": [["Rh", "1a", 0, 0, 0], ["Cu", "1c", 0.5, 0.5, 0], ["Zn", "2e", 0, 0.5, 0.5]], "relaxed_in": "r²SCAN", "starting_structure": "a calculated one from the Open Quantum Materials Database"}, "ground_state": {"method": "r²SCAN", "program": "dft", "energy_above_hull_meV_per_atom": 0, "magnetic_order": "none"}, "notes_on_the_results": {"notes": ["The plasma frequency is 4.70 eV in the ab plane and 5.80 along c, with a root mean square of 5.09. On their own k-mesh, these sums have 0.19 states per eV and atom at the Fermi level.", "The resistivity times λ is 18.4 × 10⁻¹⁶ Ω m² in the ab plane and 12.5 along c, with a harmonic mean of 15.9."]}, "run_times": {"this_property": ["r²SCAN single point with band energies, 3 runs (4 atoms, 784 k-points): from 9 s (bands at 320 k-points) to 12 s (bands at 343 k-points) on 4 vCPUs (AMD EPYC), summing to 31 s.", "BoltzTraP2, band interpolation and Boltzmann transport, 2 runs (4 atoms, 3 bands): 9 s (140 irreducible k-points) and 9 s (343 irreducible k-points) on 4 vCPUs (AMD EPYC).", "Together these used 3.3 vCPU-minutes."]}}